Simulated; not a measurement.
{"title": "Selective deposition: a molecule's loss from a full layer of butanal on bare Ru(0001), by H₂O [water]", "notation": "A star marks what is bound to the surface. Where an atom or a bond is called the face's, it may be the layer's.", "scope": "Only a few sorts of loss were searched, and “the by-product” is whatever leaves the layer. The co-reactant has to react within the layer. Any that splits elsewhere on the metal and diffuses in is left out. No other isomer of what leaves was searched.", "series": [{"series": "Selective deposition: a molecule's loss from a layer of butanal on each surface, by H₂O [water]", "what_changes": "the surface"}, {"series": "Selective deposition: a molecule's loss from a layer of each inhibitor on bare Ru(0001), by H₂O [water]", "what_changes": "the inhibitor"}, {"series": "Selective deposition: a molecule's loss from a layer of butanal on bare Ru(0001), by each co-reactant", "what_changes": "the co-reactant"}], "method": {"slab": "The slab was cut from the bulk crystal, with 4 atomic layers. The lowest 2 are held at the bulk's places. Its pattern was then repeated in a wider cell. It carries a layer of C₄H₇O from butanal, held by C–Ru and O–Ru bonds (butanal → C₄H₇O* + ½ H₂), with 6 in the cell, or 3.8 per nm². Learned potentials proposed that packing, and it's full by our own criterion. For each sort of loss up to three molecules were tried, from the half that the potential finds better held (or the nearest pairs, for a disulfide), and the easiest is given. A weaker one may go sooner, and the last ones later. For this record DFT relaxed all but the 50 held atoms of the slab's 172 (Ru₁₀₀C₂₄H₄₂O₆), in a periodic cell of 13.49 by 13.49 Å at 120° (1.57 nm²) that is 27.5 Å high.", "dft": "Plane-wave PAW DFT, with a cutoff of 540 eV (around which the plane waves fade out), a 2×2 mesh of k-points shifted from Γ by 0.5 and 0.5 of a step, Gaussian smearing of 0.2 eV and a dipole correction. Each gas is one molecule in a box, at the same cutoff. Structures were converged on r²SCAN+rVV10's own forces, to 0.03 eV/Å unless a doubt says otherwise, by our optimiser, in which a learned potential only chooses the next point. Each energy is then a single point with a search for lower electronic states, magnetic ones included. The values in optB88-vdW, rev-vdW-DF2 and RPBE are such single points on r²SCAN+rVV10's structures, and not those methods' own minima or saddles. RPBE has no dispersion term, so can put a state that dispersion binds, as it does a large adsorbed molecule, far too high.", "search_for_poses": "The bound state is the lowest unreacted one that the searches for reactions met, so only places near the reacting sites were tried.", "search_for_reactions": "The sorts of reaction were chosen by rule, from the molecule's groups and the face's sites. Each was searched with the potential PET-MAD (PET-MAD-S 1.6, learned from r²SCAN without spin), with D3(BJ) added, from many docked starts at a few sites of each kind, by climbing from half-made bonds and by driving them. DFT followed the likeliest paths of the likeliest sorts, going by their tops and by how firmly their products are held. A product is its own path's, and a lower one may lie at another site. A saddle has a negative curvature in DFT, and was followed down on both sides. No barrier was searched for between the gas, the bound state and a path's own start. A lower path, or another reaction altogether, may exist.", "warnings": "The optimiser's points go through the program's interface for dynamics, which can warn of a trajectory's energy whenever the search jumps to an unrelated structure. A real change of electronic state at a given structure shows against its single point, and is then listed as a doubt.", "states": "All of these are r²SCAN+rVV10's, unless a key names another method. An atom's number is its place in the cell, and a bonded neighbour is any atom within about 1.3 times the sum of the covalent radii, which at a saddle can be a mere contact. Energies count from the surface before the step, with any arriving gas far away. An imaginary wavenumber is from DFT's curvature along a direction that the optimiser's model gave, so its size is a lower limit. Where a molecule has no bound empty level, its LUMO is a state of its box. A d band's centre is taken from 10 eV below the Fermi level to 5 eV above. The dipole is the whole cell's, and is positive where its positive end is on top. Lists of vibrations hold the other atoms still, and so can give a smaller imaginary one. Positions are those of the molecule and the atoms that hold it, with the vacuum along +z."}, "known_errors": ["This method's transition states missed our check against measurements: r²SCAN+rVV10 put 18 of 19, mostly of small molecules on silicon and metals, lower against the gas than experiments do, and was off by 0.38 eV on average (76% of their mean size, or 3.7 decades in a rate at 250 °C), and rev-vdW-DF2 by 0.30 eV (59%). A second check judged r²SCAN+rVV10's mean errors by pass marks that we fixed beforehand. Its measurements are mostly of small molecules, and its desorptions mostly of weakly bound ones, near 200 K. The 55 free-energy barriers to desorption from metals were 22% off, mostly too high, which passes, but is no better than guessing one value for all (rev-vdW-DF2 was 30% off, mostly too low, and misses). Without Au and Ag r²SCAN+rVV10's error is 32%, which would miss. The 31 on bare oxides and graphite were 18% off, which passes (rev-vdW-DF2 was 29% off, and misses). The 20 prefactors of desorption were 1.5 decades off, mostly too high, which only just passes, but is no better than guessing one value for all. The 16 free-energy barriers to a first reaction on metals were 26% off, mostly too low, which misses (rev-vdW-DF2 was 26% off, mostly too low, and misses). The 14 free-energy barriers to a layer's decomposition on metals were 51% off, mostly too high, which misses, and is no better than guessing one value for all (rev-vdW-DF2 was 50% off, and misses). The worst was four times too high, in a perfect layer that left its fragments no free site, and 3 more layers gave no value. The 10 chances that a precursor reacts at a collision were 4.2 decades off, too high in 8, which misses, and is no better than guessing one value for all (rev-vdW-DF2 was 4.0 decades off, too high in 8, and misses). About half of those references are our estimates from the dose that saturates a face, whereas the calculation is for its best site. The 12 chances that H₂ or CH₄ reacts at a collision with a metal were 1.6 decades off, too high in 12, which passes (rev-vdW-DF2 was 1.0 decades off, too high in 10, and passes). The 43 full layers' densities were 27% off, which misses. On metals the outcome was right for 42 of 43 molecules that react on heating, and 18 of 27 that leave whole, which misses. Another 5 of its slowest cases hadn't ended. No rate was checked for a precursor of Mo, Ru or Hf, on a native oxide, or for any precursor on a layer.", "Outside the rates, energies are electronic ones, extrapolated to no smearing, with no zero-point, thermal or entropy terms and no spin–orbit coupling. They hold for this slab and coverage, and the slab's size wasn't varied for this case.", "The layer is one small, perfect patch, and its neighbours' rearranging adds noise to every energy. A molecule beside a gap, a step or an earlier loss may go much sooner. One that has made further bonds to the face or to its neighbours, which this layer leaves out, may go much later.", "These are calculated steps on ideal slabs, and no forecast of whether or where a film grows, even where the methods agree. A rule that we built on such steps called 22 of 50 published cases of selective deposition rightly (44%), where always saying “no selectivity” gets 25."], "doubts": ["Some of these results are doubtful; see the notes after them."], "reactions": [{"sort": "the group's replacement by the co-reactant", "equation": "C₄H₇O* + H₂O → butanal + OH*", "reacting_bonds": {"where_the_path's_search_began": "at a Ru atom bonded to one C and nine Ru, for the second molecule that was tried", "bonds_to_form": ["H174–C151"], "bonds_to_break": ["O173–H174"], "pairs_that_the_search_drew_together": ["O173–Ru78"], "bonds_free_to_break_or_stay": ["C151–Ru77", "C151–Ru78", "C152–Ru77", "O153–Ru81", "O153–Ru82"]}, "outcome": "One saddle was found on the path.", "values": [{"quantity": "barrier, from the bound molecule to the highest saddle"}, {"quantity": "energy of the highest saddle, from the reactants apart", "eV": {"optB88-vdW": 0.21, "rev-vdW-DF2": 0.17, "RPBE": 1.05}}, {"quantity": "reaction energy with all the products on the surface, from the reactants apart", "eV": {"RPBE": 0.82}}, {"quantity": "reaction energy with the by-product in the gas, from the reactants apart", "eV": {"optB88-vdW": 0.58, "rev-vdW-DF2": 0.55, "RPBE": -0.62}}, {"quantity": "desorption energy of the by-product, which includes the surface's relaxation afterwards, with no barrier searched for"}], "states": [{"state": "the path's start", "is": "a minimum", "energy_eV": -0.57, "lengths_Å": {"H174–C151": 1.92, "O173–H174": 0.97, "O173–Ru78": 2.22, "C151–Ru77": 2.22, "C151–Ru78": 3.62, "C152–Ru77": 2.29, "O153–Ru81": 2.04, "O153–Ru82": 3.33}, "bonded_neighbours_Å": {"Ru77": "C151 2.22, C152 2.29, 9 Ru at 2.64 to 2.74", "Ru78": "O173 2.22, 9 Ru at 2.57 to 2.75", "Ru81": "O153 2.04, C152 2.52, 9 Ru at 2.57 to 2.74", "Ru82": "9 Ru at 2.54 to 2.74", "C151": "H159 1.09, C152 1.43, C150 1.52, Ru77 2.22", "C152": "H160 1.14, O153 1.32, C151 1.43, Ru77 2.29, Ru81 2.52, Ru76 2.53", "O153": "C152 1.32, Ru81 2.04", "O173": "H174 0.97, H175 0.99, Ru78 2.22", "H174": "O173 0.97"}, "bader_charges_e": {"Ru78": 0.14, "Ru81": 0.26, "Ru82": 0.04, "C151": -0.17, "C152": 0.55, "O153": -1.12, "O173": -1.21, "H174": 0.61, "sum over the atoms from the gas": 0.05}, "work_function_eV": 3.67, "dipole_e_Å": 1.23, "other_bonds_since_the_reactants": "Ru76–C152 formed"}, {"state": "the saddle", "is": "a saddle", "lengths_Å": {"H174–C151": 1.35, "O173–H174": 1.37, "O173–Ru78": 2.07, "C151–Ru77": 2.33, "C151–Ru78": 3.69, "C152–Ru77": 2.16, "O153–Ru81": 2.03, "O153–Ru82": 3.32}, "angles_deg": {"O173–H174–C151": 149, "Ru77–C151–H174": 63, "Ru78–C151–H174": 18}, "imaginary_wavenumber_per_cm": 1247, "bonded_neighbours_Å": {"Ru77": "C152 2.16, C151 2.33, 9 Ru at 2.67 to 2.75", "Ru78": "O173 2.07, 9 Ru at 2.56 to 2.76", "Ru81": "O153 2.03, 9 Ru at 2.57 to 2.75", "Ru82": "9 Ru at 2.54 to 2.74", "C151": "H159 1.09, H174 1.35, C152 1.47, C150 1.52, Ru77 2.33", "C152": "H160 1.14, O153 1.34, C151 1.47, Ru77 2.16, Ru76 2.48", "O153": "C152 1.34, Ru81 2.03", "O173": "H175 0.97, Ru78 2.07", "H174": "C151 1.35"}, "bader_charges_e": {"Ru77": 0.12, "Ru78": 0.23, "Ru81": 0.27, "Ru82": 0.05, "C151": -0.22, "C152": 0.49, "O173": -1.13, "H174": 0.34}, "work_function_eV": 3.75, "dipole_e_Å": 1.16, "other_bonds_since_the_reactants": "Ru76–C152 formed"}, {"state": "the path's end", "is": "a minimum", "lengths_Å": {"H174–C151": 1.18, "O173–H174": 1.97, "O173–Ru78": 1.99, "C151–Ru77": 2.39, "C151–Ru78": 3.74, "C152–Ru77": 2.2, "O153–Ru81": 2.04, "O153–Ru82": 3.33}, "bonded_neighbours_Å": {"Ru77": "H174 1.86, C152 2.20, C151 2.39, 9 Ru at 2.65 to 2.75", "Ru78": "O173 1.99, 9 Ru at 2.59 to 2.75", "Ru81": "O153 2.04, C152 2.54, 9 Ru at 2.57 to 2.75", "Ru82": "9 Ru at 2.54 to 2.74", "C151": "H159 1.09, H174 1.18, C152 1.49, C150 1.52, Ru77 2.39", "C152": "H160 1.14, O153 1.33, C151 1.49, Ru77 2.20, Ru76 2.46, Ru81 2.54", "O153": "C152 1.33, Ru81 2.04", "O173": "H175 0.97, Ru78 1.99", "H174": "C151 1.18, Ru77 1.86"}, "bader_charges_e": {"Ru77": 0.11, "Ru78": 0.29, "Ru81": 0.27, "Ru82": 0.05, "C151": -0.04, "O153": -1.11, "O173": -1.11, "H174": 0.04}, "work_function_eV": 3.74, "dipole_e_Å": 1.17, "other_bonds_since_the_reactants": "Ru76–C152 and Ru77–H174 formed"}, {"state": "the surface after the step", "is": "a minimum", "lengths_Å": {"O173–Ru78": 2.12}, "bonded_neighbours_Å": {"Ru77": "9 Ru at 2.53 to 2.68", "Ru78": "O173 2.12, 9 Ru at 2.56 to 2.80", "Ru81": "9 Ru at 2.55 to 2.69", "Ru82": "9 Ru at 2.55 to 2.76", "O173": "H175 0.98, Ru78 2.12, Ru98 2.15"}, "bader_charges_e": {"Ru77": 0.05, "Ru81": -0.01, "Ru82": 0.01, "O173": -1.12}, "work_function_eV": 3.77, "dipole_e_Å": 1.15, "other_bonds_since_the_reactants": "Ru98–O173 formed"}, {"state": "the leaving gas", "is": "a molecule of C₄H₈O", "bonded_neighbours_Å": {"C151": "H159 1.10, H174 1.10, C152 1.50, C150 1.52", "C152": "H160 1.11, O153 1.20, C151 1.50", "O153": "C152 1.20", "H174": "C151 1.10"}, "bader_charges_e": {"C151": 0.01, "C152": 1.07, "O153": -1.17, "H174": 0.01}, "homo_lumo_gap_eV": {"r²SCAN+rVV10": 4.52}}], "vibrations_at_its_top": {"method": "r²SCAN+rVV10, harmonic, with imaginary wavenumbers written as negative", "moving_atoms": "C4H12O3", "wavenumbers_per_cm": [3587, 3116, 3091, 3077, 3040, 3009, 3009, 2971, 2562, 2487, 2158, 1486, 1482, 1460, 1411, 1388, 1343, 1328, 1306, 1283, 1255, 1236, 1232, 1174, 1132, 1102, 1095, 1079, 1063, 1035, 1022, 968, 895, 886, 828, 815, 804, 762, 713, 559, 524, 507, 454, 438, 413, 371, 349, 330, 233, 218, 200, 187, 164, 156, 95, 66, -1250]}}], "rates": {"about": "Rates are by transition-state theory, from each named method's energies on r²SCAN+rVV10's structures, with a value for each temperature. The spread is the range of the methods' logarithms. rev-vdW-DF2 and optB88-vdW are close kin, so their agreement shows little. Gases are ideal, with their translation, rigid rotation, symmetry number and spin. Calculated vibrations are r²SCAN+rVV10's harmonic ones, of the whole molecule and of the surface's light atoms that it engages. A small imaginary one counts as real, and any under 50 cm⁻¹ is raised to that. Every site is taken to cover 0.2 nm², to match the calculated one, to ignore its neighbours and to trap each molecule that strikes it while it's empty. Desorption follows from that by detailed balance. “At once” marks a constant over kT/h, about 10¹³ s⁻¹, where this theory fails and no spread is given. A reaction's rate is how fast an unreacted site is converted for good, if that were its only reaction. A layer's group that leaves as a molecule counts as lost only once it's in the gas. The rate includes the wait for a molecule, so it can't exceed the collisions, and methods that all reach that limit may still differ on the barrier. Tunnelling, other conformers and a weakly bound molecule's free gliding are left out, so the spread isn't the whole error. These are single steps on an ideal face, and not rates of growth.", "celsius": [150, 250, 350, 450], "gas_pressure_Pa": 10, "log10_collisions_with_a_site_per_second": [4.8, 4.7, 4.7, 4.7], "the_whole_molecule": {"vibrations": "calculated", "entropy_of_adsorption_J_per_mol_K_at_250_C_and_1_bar": -159, "desorption": {"log10_prefactor_per_second_at_250_C": 16.8, "log10_rate_constant_per_second": {"r²SCAN+rVV10": ["at once"], "rev-vdW-DF2": ["at once", "at once", "at once", "at once"], "optB88-vdW": ["at once", "at once", "at once", "at once"]}}, "log10_share_of_sites_taken_if_it_did_not_react": {"r²SCAN+rVV10": [-6.4, -7.5, -8.3, -8.8], "rev-vdW-DF2": [-8.8, -9.5, -9.9, -10.2], "optB88-vdW": [-9.0, -9.7, -10.1, -10.4], "spread": [2.6, 2.2, 1.8, 1.6]}}, "reactions": [{"equation": "C₄H₇O* + H₂O → butanal + OH*", "vibrations": "calculated", "over_its_transition_state_from_the_bound_molecule": {"log10_prefactor_per_second_at_250_C": 12.7, "log10_rate_constant_per_second": {"rev-vdW-DF2": [7.8, 8.7, 9.3, 9.8], "optB88-vdW": [7.6, 8.5, 9.2, 9.7]}}, "log10_reverse_rate_constant_per_second": {"rev-vdW-DF2": [11.5], "optB88-vdW": [11.1, 11.4]}, "desorption_of_its_by_product": {"log10_prefactor_per_second_at_250_C": 18.8, "log10_rate_constant_per_second": {"rev-vdW-DF2": [12.4, "at once", "at once", "at once"], "optB88-vdW": ["at once", "at once", "at once"]}}, "log10_chance_that_a_colliding_molecule_reacts_before_it_leaves": {"rev-vdW-DF2": [-5.1], "optB88-vdW": [-6.3, -5.6]}, "log10_rate_per_site_per_second": {"rev-vdW-DF2": [-0.4], "optB88-vdW": [-1.5, -0.9, -0.7]}}]}, "notes_on_the_results": {"doubts": ["The layer is crowded, in that its weakest molecule gains 0.3 eV less than a lone one in r²SCAN+rVV10. Any one molecule's loss can relieve that, so a fast loss may only thin the layer.", "The face has rearranged under the bound molecule, in that 1 of its Ru–O bonds parted. The binding includes that, and no barrier to it was searched for."]}, "run_times": ["r²SCAN+rVV10 relaxation, with the learned potential PET-MAD choosing the steps, 5 runs (162 to 175 atoms): 343 to 936 s each on 16 vCPUs (AMD EPYC, Intel Xeon).", "r²SCAN+rVV10 single point, with a search for lower electronic states, 8 runs (162 to 175 atoms): 1,529 to 2,728 s each on 16 vCPUs (AMD EPYC).", "r²SCAN+rVV10 relaxation of a molecule in the DFT code, with the learned potential PET-MAD choosing the steps, 2 runs (3 to 13 atoms): 14 to 57 s each on 8 vCPUs (AMD EPYC, Intel Xeon).", "r²SCAN+rVV10 single point of a molecule in the DFT code, with a search for lower electronic states, 2 runs (3 to 13 atoms): 15 to 73 s each on 8 vCPUs (AMD EPYC, Intel Xeon).", "search for the step's paths with the learned potential PET-MAD and D3(BJ) (175 atoms): 7,327 s on 32 vCPUs (AMD EPYC).", "r²SCAN+rVV10 search for saddles and their ends in the DFT code, with the learned potential PET-MAD choosing the steps (175 atoms): 5,742 s on 16 vCPUs (AMD EPYC).", "anneals by molecular dynamics, and relaxations with a learned potential, and not DFT (162 atoms): 53 s on one shared H100.", "rev-vdW-DF2 single point of a molecule in the DFT code, with a search for lower electronic states, 2 runs (3 to 13 atoms): 9 to 54 s each on 8 vCPUs (AMD EPYC, Intel Xeon).", "optB88-vdW single point of a molecule in the DFT code, with a search for lower electronic states, 2 runs (3 to 13 atoms): 16 to 55 s each on 8 vCPUs (AMD EPYC, Intel Xeon).", "RPBE single point of a molecule in the DFT code, with a search for lower electronic states, 2 runs (3 to 13 atoms): 6 to 34 s each on 8 vCPUs (AMD EPYC, Intel Xeon).", "rev-vdW-DF2 single point, with a search for lower electronic states (172 atoms): 782 s on 16 vCPUs (AMD EPYC).", "optB88-vdW single point, with a search for lower electronic states (172 atoms): 800 s on 16 vCPUs (AMD EPYC).", "RPBE single point, with a search for lower electronic states (172 atoms): 985 s on 16 vCPUs (AMD EPYC).", "rev-vdW-DF2 single points on 4 structures in the DFT code, with a search for lower electronic states (175 atoms): 6,413 s on 16 vCPUs (Intel Xeon).", "optB88-vdW single points on 4 structures in the DFT code, with a search for lower electronic states (175 atoms): 7,705 s on 16 vCPUs (Intel Xeon).", "RPBE single points on 4 structures in the DFT code, with a search for lower electronic states (175 atoms): 5,342 s on 16 vCPUs (Intel Xeon).", "r²SCAN+rVV10 force constants by finite differences in the DFT code, 10 runs (162 to 175 atoms): 2,213 to 11,542 s each on 16 vCPUs (AMD EPYC, Intel Xeon).", "r²SCAN+rVV10 force constants by finite differences in the DFT code, 2 runs (3 to 13 atoms): 57 to 1,264 s each on 8 vCPUs (AMD EPYC, Intel Xeon)."]}